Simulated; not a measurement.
{"material": "amorphous SiO₂/largely crystalline HfO₂ with an oxide layer of 75% Sc and 25% C", "family": "dipole layers between amorphous silica and largely crystalline hafnia", "design": {"dopant": "Sc", "codopant": "C", "share": 25}, "added_cations_1e14_per_cm2": {"C": 1.81, "Sc": 5.44}, "method": "Learned potentials made this structure. NEP89 quenched the two films, and PET-MAD relaxed them, and then, with every mass set to 25 u, melted the middle of the stack at 5000 K, held it at 3200 K for 4.5 ps, cooled it to 1400 K in 9 ps and then to 100 K, and relaxed it. r²SCAN at 500 eV (PAW, Γ point, dipole correction) then relaxed it for up to 12 steps, towards 0.12 eV/Å. Atoms tagged 0 stayed where the potentials put them, and those tagged 2 moved as one body. The undoped stacks' and crystalline oxides' values were calculated beforehand in the DFT code, with the same PAW files. A threshold shift is the vacuum step of a blank, which is the same stack with a layer of HfO₂, less this stack's. In trials with C alone, no chain of bonds joined the silica to the hafnia in 12 of 16 cells. The shift of such a cell is that of two separate faces with the oxide between them, and not of a bonded gate stack. About half of the carbon was free CO₂.", "check_against_measurements": "This method missed its check: for six elements, differences between mean shifts were 0.32 V off, where 0.25 was allowed and predicting no change gives 0.44. That supports a large change's direction, and not its size. The other quantities are unchecked. No measured shift was compared for C. Measured with Sc alone, in other stacks: −0.05 V for a whole film of its oxide, with fixed charge taken out (Adachi et al., ECS Transactions 11(4), 157, 2007).", "limits": "There is no silicon channel, gate metal or fixed charge, and the layer was put at the interface by hand. The potentials have no explicit long-range electrostatics. PET-MAD's energies favour large dipoles more than r²SCAN's do, so it probably exaggerates differences between layers. The slab's free faces can set its gap. The melt's height is fixed by an assumed volume for each oxide, which the added thickness mostly repeats.", "note": "This is one small glass. Its step scatters from glass to glass by 0.6 to 1.2 V, depending on the layer, so only the mean of many is a prediction. A state's shares are as the DFT code divides it among the atoms, and another division would give other shares.", "zero_of_the_shifts": "The blank only adds HfO₂ to HfO₂, which should shift nothing, yet its vacuum step lies 0.26 ± 0.05 V from that of the stack with no layer, for an unknown cause. So the zero of these shifts is unsure by about that much, and those from the blank were mostly more negative than the measured ones. This layer's mean shift is negative from the blank and positive from the stack with no layer, so the calculation doesn't show which way it moves a threshold.", "threshold_shift_of_all_cells_V": {"mean": -0.112, "standard_error": 0.085, "cells": 128, "mean_from_the_stack_with_no_layer": 0.152}, "r2SCAN": {"vacuum_step_hafnia_less_silica_eV": -2.508, "slab_gap_eV": 3.046, "highest_filled_state_shares": {"O": 0.94, "Si": 0.02, "Hf": 0.01, "Sc": 0.03, "C": 0.0}, "lowest_empty_state_shares": {"O": 0.46, "Si": 0.0, "Hf": 0.54, "Sc": 0.0, "C": 0.0}, "threshold_shift_V": 1.219, "largest_force_left_eV_per_angstrom": 0.109, "dopants": {"C": {"effective_coordination_number": 2.95, "oxygen_bond_angstrom": 1.281, "share_of_its_oxygens_on_Si": 0.0, "share_of_its_oxygens_on_Hf": 0.5}, "Sc": {"effective_coordination_number": 4.42, "oxygen_bond_angstrom": 2.042, "share_of_its_oxygens_on_Si": 0.36, "share_of_its_oxygens_on_Hf": 0.5}}, "Si_O_Si_bridges": 43, "oxygens_on_one_Si": 10, "O_O_bonds": 0}, "structure_from_the_learned_potentials": {"cell_angstrom": [10.5, 10.5, 29.0], "elements": "O O O Si O Si Si Si Si O O O Si O O Si O O Si O Si O O Si O Si O Si O Si O O O O O Si O O Si O Si O O O O O O Si O O O O O O O Si O Si Si Si Si O Si O O O O O Si O O O O Hf O Hf Hf O O O O O O O O O Hf Hf O O O Hf O Hf O O O O Hf O Hf O O O Hf O Hf Hf O O O O Hf Hf Hf O Hf Hf O Hf O O O Hf Hf Hf O O O Hf O Hf O O O O O O O O Hf O O O Sc O O C O O O O O C O Sc O O Sc Sc O O Sc Sc O", "tags": "101001111001011111000011000010001111110101010010000100011110101101010100221221221222211121211122222122112111212212211112111122121221112121111222111111111111111111111", "positions_angstrom": [[3.04, 5.585, 9.957], [8.64, 5.703, 7.547], [2.205, 9.817, 9.24], [5.654, 4.928, 6.737], [6.681, 10.021, 8.847], [5.359, 0.344, 8.664], [1.638, 7.18, 13.101], [3.81, 6.617, 10.93], [1.733, 4.903, 9.288], [6.353, 4.644, 8.184], [8.553, 8.902, 7.429], [6.153, 4.974, 13.773], [1.719, 0.686, 8.528], [9.562, 3.995, 12.231], [8.764, 2.145, 10.487], [9.948, 0.983, 10.364], [2.27, 10.274, 15.314], [1.544, 3.621, 13.118], [2.967, 1.622, 5.959], [2.766, 3.223, 5.648], [8.082, 9.222, 8.926], [2.188, 3.916, 8.017], [7.992, 8.072, 10.06], [0.603, 4.465, 12.112], [8.873, 7.211, 5.4], [7.969, 4.474, 8.394], [9.904, 9.843, 5.388], [2.728, 4.519, 6.602], [0.657, 6.046, 12.47], [0.227, 0.651, 5.929], [0.451, 7.987, 6.77], [4.494, 1.259, 5.466], [7.387, 6.758, 12.16], [9.209, 10.272, 9.553], [8.506, 4.631, 9.871], [3.368, 8.762, 8.83], [0.875, 1.503, 9.664], [6.228, 9.252, 11.552], [8.563, 2.838, 6.006], [1.282, 2.27, 15.465], [8.208, 5.837, 5.976], [6.995, 3.955, 11.746], [2.876, 1.287, 7.553], [5.135, 5.806, 11.382], [8.455, 3.114, 7.62], [5.592, 3.574, 5.872], [3.042, 6.977, 12.304], [9.53, 8.482, 6.216], [0.432, 0.506, 7.545], [6.58, 5.996, 5.929], [1.726, 0.815, 5.267], [4.858, 0.661, 10.187], [4.114, 5.325, 6.863], [0.811, 6.047, 8.556], [7.326, 1.817, 5.591], [7.548, 8.31, 11.641], [5.977, 1.335, 12.496], [2.319, 3.054, 14.438], [5.307, 0.09, 11.69], [1.43, 6.865, 7.304], [8.48, 3.591, 11.114], [1.761, 5.754, 6.153], [6.453, 5.468, 12.257], [0.985, 4.213, 10.536], [8.563, 4.352, 5.32], [4.043, 7.999, 10.1], [5.712, 1.647, 7.704], [4.41, 9.683, 8.001], [5.797, 2.002, 6.134], [8.506, 9.02, 12.708], [2.737, 7.598, 7.934], [9.898, 2.016, 5.625], [8.129, 3.006, 21.92], [9.603, 10.005, 23.304], [9.443, 3.809, 19.347], [9.605, 3.005, 23.304], [1.766, 8.255, 22.201], [6.766, 8.38, 20.032], [0.399, 4.753, 23.672], [2.879, 6.505, 21.917], [8.004, 0.478, 17.105], [5.6, 6.507, 21.723], [8.458, 1.256, 23.733], [3.207, 4.755, 23.731], [8.127, 6.508, 21.921], [1.119, 9.787, 17.476], [4.033, 3.358, 19.643], [2.149, 1.044, 17.021], [0.398, 8.256, 23.675], [1.867, 6.89, 14.707], [5.599, 10.005, 21.723], [7.784, 9.932, 18.858], [6.826, 4.754, 20.126], [0.918, 9.9, 19.457], [0.352, 3.004, 21.716], [5.647, 1.255, 23.68], [2.881, 3.005, 21.916], [8.458, 8.257, 23.733], [4.353, 3.004, 23.307], [3.066, 0.044, 18.958], [7.016, 1.256, 22.208], [3.206, 1.256, 23.73], [7.526, 1.197, 19.999], [6.049, 0.177, 15.266], [7.018, 4.756, 22.207], [4.274, 7.753, 19.342], [5.944, 6.528, 19.62], [9.461, 2.121, 16.085], [0.35, 10.004, 21.717], [6.118, 2.924, 15.352], [0.35, 6.506, 21.718], [8.459, 4.758, 23.732], [4.116, 0.044, 14.567], [7.014, 8.257, 22.21], [1.768, 4.754, 22.201], [5.754, 10.323, 18.328], [2.57, 6.516, 19.31], [4.6, 9.686, 19.711], [7.753, 2.991, 17.286], [4.35, 10.005, 23.307], [1.753, 8.191, 20.091], [1.865, 4.695, 20.056], [1.257, 1.27, 20.198], [7.636, 3.093, 19.275], [1.767, 1.256, 22.2], [9.603, 6.506, 23.304], [7.814, 8.342, 17.24], [5.648, 4.754, 23.677], [4.078, 10.123, 12.646], [4.351, 6.504, 23.307], [5.602, 3.004, 21.722], [6.053, 1.501, 16.802], [5.25, 6.567, 15.886], [4.059, 1.246, 16.489], [3.205, 8.255, 23.729], [0.24, 1.899, 17.764], [0.398, 1.256, 23.672], [9.559, 9.412, 19.328], [5.523, 2.642, 18.668], [9.038, 3.758, 15.141], [0.707, 3.025, 19.427], [2.878, 10.006, 21.917], [8.127, 10.006, 21.92], [5.646, 8.255, 23.682], [10.084, 9.982, 13.311], [7.062, 6.381, 17.985], [4.3, 5.269, 19.23], [5.392, 7.731, 15.306], [6.493, 8.099, 14.846], [3.583, 2.105, 13.919], [2.191, 6.616, 17.455], [4.302, 8.447, 15.237], [9.819, 8.917, 15.252], [7.745, 7.061, 17.1], [3.043, 4.259, 15.235], [7.374, 4.57, 15.52], [8.268, 6.423, 16.167], [10.396, 0.645, 11.845], [1.12, 8.64, 15.692], [5.481, 2.916, 13.489], [2.642, 2.788, 18.432], [1.106, 8.673, 13.189], [3.24, 6.058, 15.824], [7.936, 9.628, 15.366], [9.079, 0.802, 14.704]]}, "structure_after_r2SCAN": {"cell_angstrom": [10.5, 10.5, 29.0], "elements": "O O O Si O Si Si Si Si O O O Si O O Si O O Si O Si O O Si O Si O Si O Si O O O O O Si O O Si O Si O O O O O O Si O O O O O O O Si O Si Si Si Si O Si O O O O O Si O O O O Hf O Hf Hf O O O O O O O O O Hf Hf O O O Hf O Hf O O O O Hf O Hf O O O Hf O Hf Hf O O O O Hf Hf Hf O Hf Hf O Hf O O O Hf Hf Hf O O O Hf O Hf O O O O O O O O Hf O O O Sc O O C O O O O O C O Sc O O Sc Sc O O Sc Sc O", "tags": "101001111001011111000011000010001111110101010010000100011110101101010100221221221222211121211122222122112111212212211112111122121221112121111222111111111111111111111", "positions_angstrom": [[2.983, 5.536, 9.976], [8.64, 5.703, 7.547], [2.22, 9.82, 9.235], [5.654, 4.928, 6.737], [6.681, 10.021, 8.847], [5.351, 0.322, 8.616], [1.543, 7.058, 12.988], [3.77, 6.584, 10.9], [1.694, 4.874, 9.266], [6.353, 4.644, 8.184], [8.553, 8.902, 7.429], [6.049, 4.881, 13.703], [1.719, 0.686, 8.528], [9.495, 3.909, 12.21], [8.726, 2.102, 10.435], [9.939, 0.972, 10.333], [2.094, 10.139, 15.124], [1.487, 3.6, 13.027], [2.967, 1.622, 5.959], [2.766, 3.223, 5.648], [8.082, 9.222, 8.926], [2.188, 3.916, 8.017], [7.997, 8.065, 10.064], [0.52, 4.394, 12.01], [8.873, 7.211, 5.4], [7.969, 4.474, 8.394], [9.904, 9.843, 5.388], [2.728, 4.519, 6.602], [0.563, 5.99, 12.275], [0.227, 0.651, 5.929], [0.451, 7.987, 6.77], [4.494, 1.259, 5.466], [7.353, 6.672, 12.105], [9.224, 10.244, 9.544], [8.49, 4.618, 9.877], [3.371, 8.756, 8.816], [0.876, 1.491, 9.67], [6.148, 9.16, 11.496], [8.563, 2.838, 6.006], [1.16, 2.133, 15.299], [8.208, 5.837, 5.976], [6.925, 3.882, 11.681], [2.876, 1.287, 7.553], [5.092, 5.763, 11.338], [8.455, 3.114, 7.62], [5.592, 3.574, 5.872], [2.996, 6.91, 12.284], [9.53, 8.482, 6.216], [0.432, 0.506, 7.545], [6.58, 5.996, 5.929], [1.726, 0.815, 5.267], [4.798, 0.617, 10.123], [4.114, 5.325, 6.863], [0.811, 6.047, 8.556], [7.326, 1.817, 5.591], [7.475, 8.239, 11.618], [5.872, 1.217, 12.438], [2.219, 2.928, 14.313], [5.216, -0.009, 11.598], [1.43, 6.865, 7.304], [8.424, 3.533, 11.075], [1.761, 5.754, 6.153], [6.397, 5.398, 12.205], [0.902, 4.124, 10.449], [8.563, 4.352, 5.32], [4.019, 7.969, 10.089], [5.712, 1.647, 7.704], [4.421, 9.645, 7.959], [5.797, 2.002, 6.134], [8.354, 8.959, 12.768], [2.737, 7.598, 7.934], [9.898, 2.016, 5.625], [7.897, 2.805, 21.697], [9.371, 9.804, 23.081], [9.253, 3.606, 19.14], [9.372, 2.804, 23.081], [1.533, 8.054, 21.978], [6.563, 8.18, 19.821], [0.166, 4.552, 23.449], [2.646, 6.304, 21.694], [7.857, 0.302, 16.898], [5.367, 6.306, 21.5], [8.225, 1.056, 23.51], [2.974, 4.554, 23.508], [7.895, 6.307, 21.698], [1.019, 9.58, 17.303], [3.864, 3.16, 19.419], [2.004, 0.86, 16.826], [0.166, 8.055, 23.452], [1.689, 6.669, 14.576], [5.366, 9.804, 21.5], [7.61, 9.733, 18.597], [6.605, 4.554, 19.912], [0.713, 9.703, 19.241], [0.12, 2.804, 21.493], [5.415, 1.054, 23.457], [2.649, 2.804, 21.693], [8.226, 8.056, 23.51], [4.12, 2.803, 23.084], [2.912, -0.09, 18.804], [6.784, 1.056, 21.985], [2.973, 1.055, 23.507], [7.34, 0.99, 19.778], [5.888, -0.034, 15.087], [6.785, 4.555, 21.984], [4.085, 7.556, 19.134], [5.758, 6.336, 19.368], [9.293, 1.929, 15.918], [0.117, 9.803, 21.494], [5.977, 2.737, 15.159], [0.118, 6.305, 21.495], [8.227, 4.557, 23.509], [3.953, -0.104, 14.39], [6.782, 8.056, 21.987], [1.536, 4.553, 21.978], [5.583, 10.104, 18.097], [2.385, 6.326, 19.115], [4.432, 9.49, 19.479], [7.576, 2.807, 17.104], [4.117, 9.804, 23.084], [1.546, 7.996, 19.878], [1.659, 4.51, 19.846], [1.029, 1.072, 19.985], [7.448, 2.896, 19.082], [1.534, 1.055, 21.978], [9.371, 6.305, 23.081], [7.566, 8.162, 17.01], [5.415, 4.554, 23.454], [3.946, 10.002, 12.478], [4.118, 6.303, 23.084], [5.37, 2.804, 21.5], [5.901, 1.305, 16.59], [5.082, 6.461, 15.823], [3.908, 1.077, 16.306], [2.973, 8.054, 23.506], [0.071, 1.672, 17.574], [0.166, 1.055, 23.449], [9.37, 9.164, 19.091], [5.343, 2.439, 18.46], [8.918, 3.599, 15.028], [0.521, 2.828, 19.203], [2.645, 9.805, 21.694], [7.894, 9.805, 21.697], [5.414, 8.054, 23.459], [10.03, 9.909, 13.231], [6.99, 6.152, 17.805], [4.111, 5.071, 18.988], [5.192, 7.579, 15.149], [6.264, 7.911, 14.6], [3.446, 1.964, 13.753], [2.002, 6.477, 17.277], [4.092, 8.281, 15.076], [9.702, 8.825, 15.17], [7.584, 6.88, 16.887], [2.987, 4.076, 15.157], [7.247, 4.37, 15.416], [8.107, 6.283, 15.931], [10.353, 0.629, 11.825], [0.997, 8.448, 15.537], [5.328, 2.833, 13.322], [2.457, 2.616, 18.228], [1.005, 8.546, 13.123], [3.095, 5.903, 15.688], [7.774, 9.41, 15.05], [8.916, 0.666, 14.508]]}, "run_times": ["melt and quench of 2 cells with the learned potential PET-MAD, 64 runs (165 atoms): 2,082 to 5,912 s each on 4 vCPUs (AMD EPYC, Intel Xeon).", "r²SCAN relaxation, 128 runs (165 atoms): 123 to 1,053 s each on 16 vCPUs (AMD EPYC, Intel Xeon).", "HSE06 single point, 4 runs (165 atoms): 531 to 640 s each on 16 vCPUs (AMD EPYC, Intel Xeon)."]}